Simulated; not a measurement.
{"material": "amorphous Si₄₂Ge₂₇Se₂₆Te₅", "nominal_atomic_percent": {"Ge": 27.0, "Se": 26.0, "Si": 42.0, "Te": 5.0}, "how_its_cells_were_made": "A learned potential (a NEP) cooled 6 melts of about 100 atoms (starting temperature 1200 K) at 0.7 K/ps, under 0.3 GPa, and another, PET-MAD, annealed them. VASP, in r²SCAN+rVV10 without spin, then relaxed each glass's atoms and volume at 0 K. The melts were cooled under a load, which was chosen to bring six trial glasses near their measured densities. So fast a quench leaves more disorder than a real glass has, and the composition may really crystallise or unmix.", "cell": "Number 5 of 6. One cell's values scatter about the glass's.", "atoms_in_the_cell": {"Ge": 27, "Se": 26, "Si": 42, "Te": 5}, "structure": {"method": "A learned potential's quench, last relaxed in r²SCAN+rVV10 by our DFT code.", "cubic_cell_side_angstrom": 13.468, "positions_angstrom": {"Ge": [[4.71, 6.14, 2.48], [4.82, 5.09, 11.32], [9.44, 11.08, 3.54], [8.54, 2.6, 4.58], [9.48, 7.61, 13.33], [1.53, 11.13, 1.46], [10.74, 12.76, 0.18], [10.08, 4.47, 1.19], [8.64, 5.07, 5.06], [12.26, 6.83, 8.83], [10.08, 7.25, 4.47], [7.87, 12.46, 2.32], [11.44, 11.34, 2.12], [10.42, 1.86, 10.02], [7.36, 11.0, 0.43], [5.95, 13.45, 3.47], [9.04, 0.78, 1.18], [2.88, 2.83, 10.23], [13.18, 4.2, 11.95], [2.56, 8.99, 4.85], [9.46, 4.06, 10.7], [5.16, 11.96, 13.18], [4.52, 0.35, 1.53], [5.08, 2.43, 6.45], [5.48, 2.59, 0.97], [12.68, 1.86, 11.14], [1.86, 12.14, 7.17]], "Se": [[4.68, 5.98, 6.21], [1.3, 4.64, 2.65], [13.16, 2.68, 4.72], [7.69, 6.83, 8.29], [8.68, 10.8, 7.04], [1.2, 12.33, 12.83], [0.42, 5.1, 8.07], [2.7, 2.89, 6.74], [8.87, 11.67, 10.26], [2.52, 1.09, 2.69], [2.45, 2.3, 12.55], [11.56, 5.57, 3.59], [10.71, 9.46, 12.27], [3.63, 9.93, 1.93], [4.09, 10.18, 11.95], [1.93, 8.27, 7.05], [2.46, 11.26, 9.31], [5.04, 13.13, 11.09], [13.08, 11.38, 7.5], [0.26, 8.22, 10.34], [7.95, 7.46, 11.4], [3.93, 7.57, 9.97], [1.27, 0.94, 9.76], [8.01, 5.29, 2.53], [12.91, 2.08, 1.06], [11.33, 5.58, 10.96]], "Si": [[6.71, 8.4, 4.84], [12.83, 0.29, 13.06], [8.46, 0.43, 10.1], [8.38, 4.67, 8.6], [9.13, 1.01, 6.25], [8.51, 8.82, 3.38], [6.63, 3.09, 8.22], [12.08, 12.59, 5.86], [3.32, 9.28, 8.52], [12.72, 1.31, 6.5], [12.74, 12.72, 3.62], [12.03, 1.45, 3.12], [3.93, 3.88, 13.22], [7.71, 8.73, 1.15], [1.42, 1.08, 7.44], [5.99, 4.08, 2.77], [9.34, 11.24, 12.47], [1.63, 12.58, 3.37], [1.27, 4.68, 10.12], [13.17, 9.68, 1.92], [5.89, 7.28, 0.73], [10.79, 2.07, 7.62], [9.77, 12.25, 5.61], [6.94, 6.45, 6.15], [2.18, 7.11, 13.2], [4.52, 7.51, 4.44], [6.19, 2.29, 4.29], [2.88, 11.4, 5.08], [6.61, 1.27, 11.31], [6.75, 5.85, 12.49], [3.98, 8.57, 0.08], [9.94, 2.39, 2.64], [1.95, 6.8, 10.86], [8.35, 4.12, 12.85], [7.59, 0.93, 7.98], [13.46, 6.5, 2.79], [5.19, 12.07, 5.27], [7.47, 2.02, 13.29], [2.88, 5.41, 1.18], [6.57, 10.33, 6.13], [5.42, 3.03, 10.23], [0.3, 8.56, 3.92]], "Te": [[5.78, 9.94, 8.46], [13.14, 7.55, 0.41], [11.93, 8.81, 5.62], [10.52, 4.57, 7.18], [5.19, 13.43, 7.51]]}}, "density": {"method": "The volume that VASP's r²SCAN+rVV10 gave after the learned potential's quench.", "known_error": "It was about 4% under the measured density in 32 chalcogenide glasses and films.", "g_per_cm3": 3.96}, "thermal_conductivity": {"method": "Calculated by the harmonic theory of Allen and Feldman, in r²SCAN+rVV10 without spin, by our plane-wave PAW DFT code. That relaxed the cell's atoms again at its volume, to 0.003 eV/Å, and found its force constants by perturbation theory, at 300 eV and Γ. They were interpolated to 4×4×4 wavevectors. The long-ranged forces of the Born charges are left out in this cell, where the filled and empty levels at that k-point, which may be a defect's, lie within 0.5 eV, and the levels there are smeared by 0.05 eV. A mode's diffusivity sums its couplings to the others by the heat flux, and we gave that sum's delta function a Gaussian's standard deviation of 0.63 meV, which is four spacings of the lower half of the modes. The modes have Bose–Einstein statistics, and the structure is frozen at every temperature. Anharmonicity, the long free paths of sound waves, any electrons' heat and a film's interfaces are left out.", "known_error": "It usually reads low, and it failed its check on changes. For about 35 chalcogenide glasses and films at room temperature, it gave a median of about 0.75 of the measured value, and 0.6 to 1.15 for eight in ten. Most bulk selenides read about 0.7, as did Ge₂Sb₂Te₅, the best-measured film, while one laboratory's films and two Te-rich glasses mostly read high. It followed the changes among bulk Ge–Ga–Se glasses, but among like tellurides it did worse than assuming none. Other temperatures are unchecked, and many such glasses soften or crystallise below 600 K.", "at_300_k_w_per_m_k": 0.253, "along_x_y_and_z_at_300_k_w_per_m_k": [0.271, 0.25, 0.238], "by_temperature_w_per_m_k": {"100 K": 0.207, "150 K": 0.231, "200 K": 0.243, "250 K": 0.249, "300 K": 0.253, "400 K": 0.257, "500 K": 0.259, "600 K": 0.26}}, "run_times": ["r²SCAN+rVV10 relaxation, perturbation theory and Allen–Feldman sums in our DFT code (100 atoms): 561 s on 16 vCPUs (AMD EPYC)."]}